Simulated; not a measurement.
{"formula": "Zr2SbSe2", "space_group": "R-3m", "property": "Mössbauer parameters", "of": {"nucleus": "121Sb"}, "method": {"name": "r²SCAN+rVV10", "program": "dft", "known_error": "In our tests its isomer shifts missed 16 measured ones by 0.5 mm/s on average, and its quadrupole couplings missed 83 measured ones of various elements, three of them Sb's, by 10% in the median."}, "notes": ["The parameters are for atoms at rest. Velocities are for the γ ray of 37.13 keV. The coupling is eQVzz, for the ground level's tabulated quadrupole moment Q of −543 mb (Stone, IAEA, INDC(NDS)-0833, 2021).", "The isomer shift is against InSb, from the density at the nucleus by a straight line that is fitted to the measured shifts of 16 sites. In our tests that line put InSb itself at +0.47 mm/s, and not at zero. How well it ranks similar crystals hasn't been tested.", "Spin–orbit coupling is left out, which can move the gradients at and beside Sb. In our tests it moved some heavy elements' by next to nothing, and Bi's in Bi₂Se₃ by over half."], "values": {"sites": {"Sb": {"isomer_shift_mm_per_s": 1.56, "quadrupole_coupling_mm_per_s": 2.72, "Vzz_1e21_V_per_m2": -6.2, "asymmetry": 0, "Vzz_axis": "along c"}}}, "structure": {"cell": {"a": 3.904, "c": 28.926}, "sites": [["Zr", "6c", 0, 0, 0.3968], ["Sb", "3a", 0, 0, 0], ["Se", "6c", 0, 0, 0.2187]], "relaxed_in": "r²SCAN+rVV10", "starting_structure": "a guess, made by putting other elements into a structure that a learned potential had relaxed, and scaling its cell"}, "ground_state": {"method": "r²SCAN+rVV10", "program": "dft", "energy_above_hull_meV_per_atom": 140, "magnetic_order": "none"}, "notes_on_the_results": {"notes": ["By Löwdin's projections, Sb's valence shell holds 1.54 s and 3.88 p electrons, of which the p orbital along the axis of Vzz holds 1.33 electrons, and the two across it 1.28 each on average. These counts move charge from anions to cations, so they compare only between sites with like neighbours, and to about 0.03 electron. In our tests an imbalance of under 0.2 electron followed the gradient poorly. In a few test crystals an s electron was worth about −19 mm/s of shift, and a p electron +1."]}, "run_times": {"this_property": ["r²SCAN+rVV10 single point with electric field gradients, 2 runs (5 atoms): 7 s (2,000 k-points) and 10 s (3,888 k-points) on 16 vCPUs (AMD EPYC).", "r²SCAN+rVV10 single point (5 atoms, 784 k-points): 14 s on 4 vCPUs (AMD EPYC).", "Together these used 5.5 vCPU-minutes."]}}